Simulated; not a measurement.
{"formula": "Sr2Ir3PtGe4", "space_group": "P-4m2", "property": "relaxed structure and formation energy", "method": {"name": "r²SCAN", "program": "our DFT code", "known_error": "On alloys and other crystals with few anions or none in our tests, it missed measured formation enthalpies by 0.05 eV per atom and volumes by 1.5% on average. Its competing phases and elements may have used any of our builds. Put on one zero, their energies agreed within 0.13 meV per atom in nine of ten, but about one magnetic run in fifty ended in another state."}, "notes": ["A learned potential took the relaxation's first steps, and DFT finished it. No distortion of lower symmetry was looked for, except any that an order of spins or orbitals brings, so the crystal may be unstable against one.", "The values with spin–orbit coupling rest on a further run, with no atom moved. All the others leave it out. In our tests on six compounds, our DFT code and VASP differed by 0.01 eV per atom on average in the coupling's effect on the formation energy.", "The hull is built from a list of measured and predicted phases of these elements, in the same method. Most of those were relaxed by a learned potential and then loosely by DFT, which in a few left the potential's cell as it was.", "In our tests the cohesive energies of 22 transition metals missed by 0.4 eV per atom on average, and a compound carries its elements' errors in proportion.", "The states at the Fermi level are averaged over about 0.1 eV.", "A label such as Ir1 counts that element's sites, in the structure's order.", "The formation energy is relative to fcc Sr (ferromagnetic in r²SCAN, unlike the real metal; the moments lower that metal by about 8 meV per Sr atom), fcc Ir, fcc Pt and diamond Ge.", "Our list of phases has no other structure of this formula, so none was compared."], "structure": {"cell": {"a": 4.269, "c": 10.386}, "sites": [["Sr", "2g", 0, 0.5, 0.2542], ["Ir", "1a", 0, 0, 0], ["Ir", "2g", 0, 0.5, 0.6249], ["Pt", "1b", 0.5, 0.5, 0], ["Ge", "1c", 0.5, 0.5, 0.5], ["Ge", "1d", 0, 0, 0.5], ["Ge", "2g", 0, 0.5, 0.8669]], "relaxed_in": "r²SCAN", "before_relaxation": {"source": "a calculated one from the Alexandria database", "space_group": "P-4m2", "cell": {"a": 4.308, "c": 10.473}, "sites": [["Sr", "2g", 0, 0.5, 0.2541], ["Ir", "1a", 0, 0, 0], ["Ir", "2g", 0, 0.5, 0.6241], ["Pt", "1b", 0.5, 0.5, 0], ["Ge", "1c", 0.5, 0.5, 0.5], ["Ge", "1d", 0, 0, 0.5], ["Ge", "2g", 0, 0.5, 0.8665]]}}, "values": {"formation_energy_eV_per_atom": -0.677, "energy_above_hull_meV_per_atom": 78, "cohesive_energy_eV_per_atom": 5.29, "band_gap_eV": 0.0, "states_at_fermi_level_per_eV_per_atom": 0.57, "unenhanced_sommerfeld_coefficient_mJ_per_K2_per_mol_of_atoms": 1.34, "density_g_per_cm3": 10.86, "volume_Å3_per_atom": 18.93, "magnetic_order": "none", "formation_energy_with_spin_orbit_eV_per_atom": -0.663, "band_gap_with_spin_orbit_eV": 0.0, "states_at_fermi_level_with_spin_orbit_per_eV_per_atom": 0.49, "dimensions_of_bonding": 3, "is_polar": false, "nearest_neighbours_Å": {"Ir–Ge": 2.5, "Pt–Ge": 2.54, "Sr–Ir": 3.27}, "neighbours": {"Sr": "6 Ir (4 at 3.27 and 2 at 3.39 Å), 8 Ge (4 at 3.27 and 4 at 3.33 Å) and 2 Pt at 3.39 Å", "Ir1": "4 Ge at 2.54 Å, 4 Pt at 3.02 Å and 4 Sr at 3.39 Å", "Ir2": "5 Ge (4 at 2.50 and 1 at 2.51 Å) and 4 Sr at 3.27 Å", "Pt": "4 Ge at 2.54 Å, 4 Ir at 3.02 Å and 4 Sr at 3.39 Å", "Ge1 and Ge2": "4 Ir at 2.50 Å, 4 Ge at 3.02 Å and 4 Sr at 3.33 Å", "Ge3": "3 Ir (1 at 2.51 and 2 at 2.54 Å), 2 Pt at 2.54 Å and 4 Sr at 3.27 Å"}, "shortest_distances_of_other_pairs_Å": {"Ir–Ir": 3.98}, "lowest_mixture_of_other_formulas": [{"formula": "SrIr2Ge2", "space_group": "I4/mmm", "share_of_atoms": 0.5, "formation_energy_eV_per_atom": -0.721, "structure_is_from": "the Materials Project"}, {"formula": "SrIrPtGe2", "space_group": "P4/nmm", "share_of_atoms": 0.5, "formation_energy_eV_per_atom": -0.79, "structure_is_by_analogy": true}], "energy_above_that_mixture_meV_per_atom": 78}, "notes_on_the_results": {"notes": ["No lower state came from starting with parallel or opposed spins."]}, "run_times": {"relaxation_and_ground_state": ["The learned potential PET-MAD, first guess at the structure, which DFT may not use (10 atoms): 14 s on 4 vCPUs (Intel Xeon).", "Our DFT code, r²SCAN single point, 9 runs (10 atoms): from 10 s (196 k-points, light settings) to 51 s (192 k-points, spin-polarised, light settings) on 4 vCPUs, summing to 4.0 min.", "Our DFT code, r²SCAN single point, 3 runs (20 atoms, spin-polarised, light settings): from 23 s (98 k-points) to 30 s (96 k-points) on 16 vCPUs (AMD EPYC), summing to 79 s.", "Our DFT code, r²SCAN relaxation (10 atoms, 196 k-points, 5 steps): 59 s on 4 vCPUs (Intel Xeon).", "Our DFT code, r²SCAN relaxation (10 atoms, 486 k-points, 5 steps): 22 s on 16 vCPUs (AMD EPYC).", "Our DFT code, r²SCAN single point with band energies (10 atoms, 256 k-points, bands at 126 k-points): 15 s on 16 vCPUs (AMD EPYC).", "Our DFT code, r²SCAN single point with density of states (10 atoms, 147 k-points, 1,176-point k-mesh for the density of states): 52 s on 4 vCPUs (Intel Xeon).", "Our DFT code, r²SCAN+SOC single point with density of states (10 atoms, 147 k-points, 1,176-point k-mesh for the density of states): 48 s on 16 vCPUs (Intel Xeon).", "Together these used 68 vCPU-minutes."]}}